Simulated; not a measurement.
{"formula": "Pd4Cu4Au3", "space_group": "Immm", "property": "electric field gradients and quadrupole couplings", "method": {"name": "r²SCAN", "program": "our DFT code", "known_error": "In our tests on 74 crystals, 83 quadrupole couplings of various elements lay typically 10% from the measured ones, and within 25% four times in five, though small ones can be far off."}, "notes": ["The gradients are for atoms at rest. Vzz is the tensor's principal value of largest size. A coupling is the size of eQVzz/h, for the isotope's tabulated quadrupole moment Q (Stone, IAEA, INDC(NDS)-0833, 2021). A site's number counts its element's sites in the structure's order. The gradients are calculated with harder PAW data than usual, which can change the gradients at elements other than Au by about a tenth.", "Spin–orbit coupling is left out, which can move the gradients at and beside Au. In our tests it moved some heavy elements' by next to nothing, and Bi's in Bi₂Se₃ by over half."], "caution": "Some of these results are doubtful; see the notes after them.", "values": {"sites": {"Pd1": {"Vzz_1e21_V_per_m2": -2.12, "asymmetry": 0.62, "isotope": "105Pd", "quadrupole_coupling_size_MHz": 33.9, "highest_NQR_line_MHz": 9.54}, "Pd2": {"Vzz_1e21_V_per_m2": 1.25, "asymmetry": 0.99, "isotope": "105Pd", "quadrupole_coupling_size_MHz": 20.0, "highest_NQR_line_MHz": 5.3}, "Cu1": {"Vzz_1e21_V_per_m2": -1.26, "asymmetry": 0.25, "isotope": "63Cu", "quadrupole_coupling_size_MHz": 6.71, "highest_NQR_line_MHz": 3.39}, "Cu2": {"Vzz_1e21_V_per_m2": 1.09, "asymmetry": 0.22, "isotope": "63Cu", "quadrupole_coupling_size_MHz": 5.8, "highest_NQR_line_MHz": 2.93}}}, "structure": {"cell": {"a": 2.807, "b": 3.65, "c": 31.089}, "sites": [["Pd", "4i", 0, 0, 0.1888], ["Pd", "4i", 0, 0, 0.4499], ["Cu", "4i", 0, 0, 0.0926], ["Cu", "4i", 0, 0, 0.2707], ["Au", "2a", 0, 0, 0], ["Au", "4i", 0, 0, 0.3618]], "relaxed_in": "r²SCAN", "starting_structure": "a calculated one from the Alexandria database"}, "ground_state": {"method": "r²SCAN", "program": "our DFT code", "energy_above_hull_meV_per_atom": 38, "magnetic_order": "none"}, "notes_on_the_results": {"notes": ["At Au1, a coarser mesh of k-points changes the gradient by 19%.", "By Löwdin's projections, Au1's d orbitals hold 9.73 electrons, and dxy + dx²−y² − (dxz + dyz)/2 − dz² is +0.03, with z along the axis of Vzz; Au2's d orbitals hold 9.74 electrons, and dxy + dx²−y² − (dxz + dyz)/2 − dz² is −0.02, with z along the axis of Vzz. These counts move charge from anions to cations, so they compare only between sites with like neighbours, and to about 0.03 electron. A positive imbalance makes Vzz more positive, but uneven p orbitals, which aren't counted, often outweigh it.", "The gradient at Pd1 and Pd2 is what is left of large parts that cancel. In our repeats of gradients over 0.3 × 10²¹ V/m² that passed our other checks, our DFT code's and VASP's sizes differed by over a quarter at 3 of 36 sites of Pd and 12 of 55 of Pt.", "At Pd1, Pd2, Cu1 and Cu2, a coarser mesh of k-points may change the gradient by up to a quarter, or by 0.04 × 10²¹ V/m² where it is small.", "Where the asymmetry is near 1, Vzz's sign and axis say little."]}, "run_times": {"this_property": ["Our DFT code, r²SCAN single point with electric field gradients, 2 runs (11 atoms, 800 eV cutoff): 55 s (648 k-points) and 91 s (1,152 k-points) on 16 vCPUs.", "Our DFT code, r²SCAN single point (11 atoms, 648 k-points): 29 s on 16 vCPUs (AMD EPYC).", "Together these used 47 vCPU-minutes."]}}